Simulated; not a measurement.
{"formula": "CuAl2AsSe2", "space_group": "I-4m2", "property": "Pockels effect", "method": {"name": "r²SCAN perturbation theory for χ⁽²⁾, the Raman tensors, the Born charges and the vibrations at Γ, in a clamped cell at 0 K and at low optical frequency", "program": "The DFT code for χ⁽²⁾, the Raman tensors and the refractive indices for the vibrations, the Born charges and the clamped permittivity for the crystal's structure, with our own scripts for combining those by Veithen, Gonze and Ghosez's formula", "known_error": "In our tests on three crystals whose gaps in r²SCAN are under 1.5 eV, CdSe's r was 0.9 times the measured one, GaAs's 1.4 times, and CuCl's had the wrong sign."}, "notes": ["r is in Voigt's notation, with x, y and z along a, b and c. Symmetry gives the entries that aren't listed, and all change sign in the inverted crystal.", "Each largest value is over all polarisations of the light and directions of the field. The field's sense, which isn't given, is the one that makes r positive, and its parts' signs follow that.", "A field E changes the refractive index n by −n³rE/2.", "Copper's filled 3d levels lie too high in r²SCAN, which often makes the gap far too narrow, so the electrons' response may be several times too large.", "The remaining notes are on the crystal's structure and ground state.", "r²SCAN puts Cu's and Ag's filled d levels too high, so such a compound's gap is typically 0.6 to 1.1 eV too narrow, and can close."], "values": {"largest_r_pm_per_V": 0.28, "largest_n3r_pm_per_V": 5.57, "largest_n3r_over_the_permittivity_along_the_field_pm_per_V": 0.59, "of_the_largest_r": {"light_polarised": "at θ = 45° from z and φ = 0° from x", "field": "at θ = 85° from z and φ = 180° from x", "electrons_part_pm_per_V": 0.15, "ions_part_pm_per_V": 0.12, "clamped_permittivity_along_the_field": 9.48, "vibrations_that_give_most": [{"frequency_cm-1": 184, "part_pm_per_V": 0.45, "kinetic_energy": "57% on Se and 41% on Cu"}, {"frequency_cm-1": 313, "part_pm_per_V": -0.16, "kinetic_energy": "74% on Al and 25% on Se"}, {"frequency_cm-1": 349, "part_pm_per_V": -0.11, "kinetic_energy": "72% on Al and 27% on As"}]}, "r_pm_per_V": {"r51": -0.27, "r13": 0.05}, "electrons_parts_pm_per_V": {"r51": -0.16, "r13": -0.17}, "ions_parts_pm_per_V": {"r51": -0.11, "r13": 0.22}, "refractive_indices_for_light_polarised": {"across c": 2.701, "along c": 2.748}}, "structure": {"cell": {"a": 3.954, "c": 16.907}, "sites": [["Cu", "2a", 0, 0, 0], ["Al", "4e", 0, 0, 0.3344], ["As", "2c", 0, 0.5, 0.25], ["Se", "4f", 0, 0.5, 0.5819]], "relaxed_in": "r²SCAN", "starting_structure": "a calculated one, made by putting other elements into a structure from the Materials Project or the Crystallography Open Database and relaxing it with the learned potential PET-OMat"}, "ground_state": {"method": "r²SCAN", "program": "dft", "energy_above_hull_meV_per_atom": 13, "magnetic_order": "none"}, "notes_on_the_results": {"notes": ["The electrons' response keeps r²SCAN's own gap, which is about 1.2 eV on its k-mesh, though a mesh can miss the band edges. The cell is clamped, as above its acoustic resonances, so the part that a piezoelectric strain adds is left out.", "The product n³r is largest for about the same light and field as r.", "The ratio of n³r to the clamped permittivity along the field is largest for about the same light and field as r.", "The structure was relaxed with older ones. The vibrations and the Born charges have the older ones too."]}, "run_times": {"this_property": ["r²SCAN DFPT Γ-point phonons, permittivity and Born charges with their ground state (6 atoms, 243 k-points, further k-points of its own for the field's response): 26 s on 16 vCPUs (AMD EPYC).", "r²SCAN DFPT Raman tensors and χ⁽²⁾ with their ground state (6 atoms, 64 k-points, further k-points of its own for the field's response): 2.9 min on 16 vCPUs (Intel Xeon).", "Together these used 54 vCPU-minutes."]}}